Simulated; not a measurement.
{"formula": "C16H14F6N4O6S2Te2", "space_group": "P-1", "property": "Bader charges", "method": {"name": "r²SCAN+rVV10, with Bader's analysis of the density", "program": "our DFT code", "known_error": "In our tests on over 100 crystals, our DFT code's and VASP's mean charges of an element differed by 0.01 e in the median, and by about 0.3 e at most, in perchlorates, where our DFT code's match a calculation with all the electrons."}, "notes": ["Sites are numbered by element in the order of the structure's list, and are given only where an element's atoms differ by 0.05 e or more.", "A Bader charge is not an oxidation state: in a salt it's usually smaller, and in an alloy it also counts how the atoms share the space.", "Our own script averages the atoms' charges, and gives any maximum of the density on a bond between two like atoms of a non-metal or metalloid to those atoms.", "The values leave out spin–orbit coupling."], "caution": "The crystal's structure or ground state is in some doubt; see the notes after the results.", "values": {"mean_charges_e": {"C": 0.4, "H": 0.1, "O": -1.4, "N": -1.31, "Te": 1.46, "S": 3.5, "F": -0.67}, "charges_of_unlike_sites_e": {"C1": 0.56, "C2": 0.01, "C3": 0.62, "C4": -0.02, "C5": 0.28, "C6": -0.02, "C7": -0.03, "C8": 1.8, "H1": 0.09, "H2": 0.08, "H3": 0.09, "H4": 0.12, "H5": 0.11, "H6": 0.07, "H7": 0.12}, "mean_basin_volumes_Å3": {"C": 8.9, "H": 5.8, "O": 17.7, "N": 13.4, "Te": 29.0, "S": 4.8, "F": 14.6}}, "structure": {"cell": {"a": 6.647, "b": 7.967, "c": 11.062, "alpha": 101.56, "beta": 94.44, "gamma": 107.35}, "sites": [["C", "2i", -0.0018, 0.2099, 0.1968], ["C", "2i", 0.0469, 0.0809, 0.2547], ["C", "2i", 0.1001, 0.2556, 0.0908], ["C", "2i", 0.1902, 0.0017, 0.2096], ["C", "2i", 0.2428, 0.7278, 0.6603], ["C", "2i", 0.2464, 0.1674, 0.0457], ["C", "2i", 0.2899, 0.0454, 0.1054], ["C", "2i", 0.3186, 0.2289, 0.5604], ["H", "2i", 0.0294, 0.9535, 0.6669], ["H", "2i", 0.1234, 0.6902, 0.5775], ["H", "2i", 0.3387, 0.8698, 0.674], ["H", "2i", 0.2297, 0.9036, 0.2537], ["H", "2i", 0.3198, 0.199, 0.9653], ["H", "2i", 0.4024, 0.9773, 0.0745], ["H", "2i", 0.3451, 0.6443, 0.6478], ["O", "2i", 0.2806, 0.6759, 0.3447], ["O", "2i", 0.448, 0.2, 0.7811], ["O", "2i", 0.5023, 0.5025, 0.746], ["N", "2i", 0.05, 0.3789, 0.0428], ["N", "2i", 0.1376, 0.7029, 0.7692], ["Te", "2i", 0.1627, 0.5217, 0.879], ["S", "2i", 0.4787, 0.6767, 0.2989], ["F", "2i", 0.1249, 0.2263, 0.5896], ["F", "2i", 0.3074, 0.0591, 0.5078], ["F", "2i", 0.3629, 0.3288, 0.4766]], "relaxed_in": "r²SCAN+rVV10", "starting_structure": "a measured one from the Crystallography Open Database"}, "ground_state": {"method": "r²SCAN+rVV10", "program": "our DFT code", "energy_above_hull_meV_per_atom": 320, "magnetic_order": "none"}, "notes_on_the_results": {"notes": ["The remaining notes are on the crystal's structure and ground state.", "Its volume ends 8% smaller than in the measured structure from which it began. The calculation leaves out thermal and zero-point expansion.", "In our tests on crystals of molecules, so narrow a gap in r²SCAN+rVV10 was typically 25 to 40% narrower than HSE06's, which may itself be too narrow."]}, "run_times": {"this_property": ["Our DFT code, r²SCAN+rVV10 single point with Bader charges (50 atoms, 90 k-points): 43 s on 16 vCPUs (AMD EPYC)."]}}